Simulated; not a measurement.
{"formula": "NaGdPo2", "space_group": "R-3m", "property": "effective masses", "method": {"name": "r²SCAN+rVV10 without spin–orbit coupling or phonons, as the bare bands' conductivity masses, averaged over each edge's carriers at 300 K", "program": "The DFT code and BoltzTraP2 26.3.1", "known_error": "We have no test on magnets, whose masses depend strongly on the functional."}, "notes": ["A carrier's mass is the harmonic mean over directions.", "The distance to the next band is the least at one k-point, among the states within 0.1 eV of the edge.", "The masses are averaged over magnetic domains.", "The moments are held in their order, which a real crystal may have lost at 300 K. Another order, even of nearly the same energy, can halve or double a heavy mass.", "The remaining notes are on the crystal's structure and ground state.", "Nearly all the compounds of Po from which the hull is built are copies of like elements' compounds, so a missing competing phase is likelier than usual.", "Without spin–orbit coupling, the gap in r²SCAN+rVV10 of a compound of Pb, Bi or Po can be far wider than the real one, as it is in PbTe and Bi₂Te₃.", "With spin–orbit coupling a gap in r²SCAN+rVV10 is usually too narrow, so it needn't be nearer the real one than the gap without.", "r²SCAN+rVV10 can choose the wrong magnetic order, or give one to a crystal that really has none."], "caution": "Some of these results are doubtful; see the notes after them.", "structure": {"cell": {"a": 4.53, "c": 22.839}, "sites": [["Na", "3a", 0, 0, 0], ["Gd", "3b", 0, 0, 0.5], ["Po", "6c", 0, 0, 0.2467]], "relaxed_in": "r²SCAN+rVV10", "starting_structure": "a guess, made by putting other elements into another crystal's structure, with its cell estimated from like compounds, by learned potentials and a fit to DFT's volumes"}, "values": {"electron_mass_mₑ": 0.6, "electron_masses_by_direction_mₑ": {"in the ab plane": 0.52, "along c": 0.86}, "electron_density_of_states_mass_mₑ": 1.0, "effective_density_of_conduction_states_at_300_K_per_cm3": 2.5e+19, "distance_to_the_next_conduction_band_of_its_spin_eV": 0.2, "hole_mass_mₑ": 0.54, "hole_masses_by_direction_mₑ": {"in the ab plane": 0.4, "along c": 2.1}, "hole_density_of_states_mass_mₑ": 0.99, "effective_density_of_valence_states_at_300_K_per_cm3": 2.5e+19, "distance_to_the_next_valence_band_of_its_spin_eV": 0.0}, "ground_state": {"method": "r²SCAN+rVV10", "program": "dft", "energy_above_hull_meV_per_atom": 0, "magnetic_order": "antiferromagnetic"}, "notes_on_the_results": {"notes": ["Spin–orbit coupling, which is left out, takes much of r²SCAN+rVV10's gap, so the real masses may be far from these, and even several times lighter.", "The magnetic cell is twice as large as the crystal's primitive cell. That folds the bands, so the next band can be the same one, brought from another wavevector."]}, "run_times": {"this_property": ["r²SCAN+rVV10 single point with band energies, 6 runs (8 atoms, 128 k-points, spin-polarised): from 23 s (bands at 60 k-points) to 2.1 min (bands at 320 k-points) on 16 vCPUs, summing to 6.1 min.", "BoltzTraP2, band interpolation and Boltzmann transport (8 atoms, 24 bands, 675 irreducible k-points): 60 s on 4 vCPUs (AMD EPYC).", "Together these used 1.7 vCPU-hours."]}}